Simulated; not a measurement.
{"formula": "SrScAu2Ga2", "space_group": "P-3m1", "property": "plasma frequency and Fermi velocity", "method": {"name": "r²SCAN", "program": "The DFT code and BoltzTraP2 26.3.1", "known_error": "In our tests on 28 metals, its plasma frequencies missed the measured ones by 13% in the median and were mostly too high, most of all in the magnets Fe and FeSn, at 1.7 and 2.6 times the measured."}, "notes": ["BoltzTraP2 interpolated the bands from 523 irreducible k-points. The sums over the Fermi surface are at 300 K, without spin–orbit coupling. The plasma frequency is Drude's, unscreened. All electrons are taken to have one mean free path λ, which isn't calculated. Correlations that make electrons heavier are left out."], "values": {"plasma_frequency_eV": 4.12, "rms_fermi_velocity_1e5_m_per_s": 5.72, "resistivity_times_mean_free_path_1e-16_ohm_m2": 18.5, "lowest_plasma_frequency_eV": 2.8, "highest_plasma_frequency_eV": 4.64, "resistivity_times_mean_free_path_along_best_axis_1e-16_ohm_m2": 15.8, "resistivity_times_mean_free_path_along_worst_axis_1e-16_ohm_m2": 27.9}, "structure": {"cell": {"a": 4.494, "c": 7.421}, "sites": [["Sr", "1a", 0, 0, 0], ["Sc", "1b", 0, 0, 0.5], ["Au", "2d", "1/3", "2/3", 0.3091], ["Ga", "2d", "1/3", "2/3", 0.6944]], "relaxed_in": "r²SCAN", "starting_structure": "a calculated one from the Alexandria database"}, "ground_state": {"method": "r²SCAN", "program": "dft", "energy_above_hull_meV_per_atom": 0, "magnetic_order": "none"}, "notes_on_the_results": {"notes": ["The plasma frequency is 4.64 eV in the ab plane and 2.80 along c, with a root mean square of 4.12. On their own k-mesh, these sums have 0.43 states per eV and atom at the Fermi level.", "The resistivity times λ is 15.8 × 10⁻¹⁶ Ω m² in the ab plane and 27.9 along c, with a harmonic mean of 18.5."]}, "run_times": {"this_property": ["r²SCAN single point with band energies, 2 runs (6 atoms, 450 k-points): 13 s (bands at 82 k-points) and 21 s (bands at 202 k-points) on 4 vCPUs (AMD EPYC).", "r²SCAN single point with band energies, 3 runs (6 atoms, 450 k-points): from 7 s (bands at 523 k-points) to 11 s (bands at 320 k-points) on 16 vCPUs (AMD EPYC), summing to 28 s.", "BoltzTraP2, band interpolation and Boltzmann transport, 3 runs (6 atoms, 5 bands): from 5 s (82 irreducible k-points) to 11 s (523 irreducible k-points) on 4 vCPUs (AMD EPYC), summing to 22 s.", "Together these used 11 vCPU-minutes."]}}